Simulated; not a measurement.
{"formula": "LiAlTe2", "space_group": "I-42d", "property": "point defect", "of": {"defect": "F on Te's site"}, "method": {"name": "HSE06 supercell at one k-point, with the atoms held where r²SCAN+rVV10 left them after a search in PBEsol, and corrected for its size", "program": "VASP 6.6.1, with our DFT code for the band gap and the permittivities, and pydefect 0.10.1 for the correction"}, "notes": ["Charges from +1 to −3 were calculated, in a supercell of 48 atoms whose images lie 11.6 Å apart. There, at one mean-value k-point, away from Γ, VASP relaxed 16 defect structures with PBEsol, and then, with r²SCAN+rVV10, the best at each charge that the defect held. A relaxation stops, often at its first step in the second functional, once it is predicted to gain under 4 meV more in the first or 8 meV in the second, and that gain is counted. One that runs out of steps may have up to 50 meV left. The size correction (after Kumagai and Oba) uses a static permittivity of 7.4 to 8.0 by axis.", "Only the nearest neighbours are listed, so longer bonds may be left out.", "The remaining notes are on the crystal's structure and ground state.", "The gap in r²SCAN+rVV10 is typically 20 to 30% too narrow, by our tests.", "With spin–orbit coupling a gap in r²SCAN+rVV10 is usually too narrow, so it needn't be nearer the real one than the gap without."], "caution": "Some of these results are doubtful; see the notes after them.", "structure": {"cell": {"a": 6.35, "c": 11.766}, "sites": [["Li", "4a", 0, 0, 0], ["Al", "4b", 0, 0, 0.5], ["Te", "8d", 0.2669, 0.25, 0.125]], "relaxed_in": "r²SCAN+rVV10", "starting_structure": "a measured one from the Crystallography Open Database"}, "values": {"host_band_gap_eV": 3.08, "stable_charges": [1, -1], "further_charges_may_be_stable": true, "transition_levels": [{"charges": "+1/-1", "above_valence_band_eV": 1.78, "below_conduction_band_eV": 1.31}]}, "ground_state": {"method": "r²SCAN+rVV10", "program": "our DFT code", "energy_above_hull_meV_per_atom": 0, "magnetic_order": "none"}, "notes_on_the_results": {"notes": ["VASP then ran HSE06 on four of the defect's structures and on the perfect cell, with the atoms held. Those are the states that were stable in r²SCAN or might become so, and the hybrid hasn't tested any other charge. The valence-band top is the perfect cell's highest level, moved by r²SCAN's step from its k-point to the true top, and the gap of 3.1 eV is HSE06's by our DFT code. These values leave out spin–orbit coupling, which narrows the ground state's gap by 0.22 eV.", "As the Fermi level rises through the gap, the defect's charge goes from +1 to −1. (+1/−1) lies 1.78 eV above the valence-band top and 1.31 eV below the conduction-band bottom. It takes more than one electron at once, but there the charge 0 lies 0.02 eV higher, so near that a negative U isn't shown.", "Counting from the valence-band top, the study from r²SCAN+rVV10's energies, in the same gap, has (+1/0) at 1.63 eV; (0/−1) at 1.74 eV.", "At a charge of +1, it has 2 Al at 1.89 Å, where Te had 2 Al at 2.62 Å and 2 Li at 2.75 Å (of which 2 Li are now 3.94 to 3.97 Å away), and lies 1.2 Å off the site. At a charge of −1, it has 1 Al at 1.88 Å and 2 Li at 1.90 to 2.01 Å, where Te had 2 Al at 2.62 Å and 2 Li at 2.75 Å (of which 1 Al is now 3.17 Å away), and lies 0.9 Å off the site, and one Al atom has moved 1.0 Å towards the defect's site.", "HSE06 often makes so wide a gap too narrow, by a few tenths of an eV or, in the widest, by over 2 eV, so levels may lie further from one edge or both than is given, and one just inside the true gap may be missed."], "on_the_method": {"known_error": "Twenty donors' levels were 0.13 eV from measured ones on average, but the eight deeper than 0.1 eV were 0.3 off and the worst 1.2."}}, "run_times": {"this_property": ["Our DFT code, r²SCAN single point, 2 runs (8 atoms): 8 s (36 k-points) and 10 s (200 k-points) on 4 vCPUs (AMD EPYC).", "Our DFT code, r²SCAN single point with band energies, 2 runs (8 atoms, 36 k-points): 7 s (bands at 10 k-points) and 14 s (bands at 49 k-points) on 4 vCPUs (AMD EPYC).", "Our DFT code, HSE06 single point with band energies (8 atoms, 75 k-points, bands at 4 k-points): 49 s on 16 vCPUs (AMD EPYC).", "Our DFT code, r²SCAN single point with band energies (8 atoms, 75 k-points, bands at 4 k-points): 7 s on 4 vCPUs (AMD EPYC).", "Our DFT code, r²SCAN DFPT Γ-point phonons, permittivity and Born charges with their ground state (8 atoms, 75 k-points, further k-points of its own for the field's response): 36 s on 16 vCPUs (AMD EPYC).", "pydefect, finite-size charge corrections, 20 runs: 2 to 3 s each on 4 vCPUs (AMD EPYC), summing to 53 s.", "Its runs, timed or not, include those on the perfect crystal, and the semilocal search for the defect's structures."]}}